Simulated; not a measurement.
{"formula": "Sr2InOsO6", "space_group": "P2_1/c", "property": "magnetic ground state among collinear orders", "method": {"name": "r²SCAN", "program": "dft", "known_error": "On insulators without a U in our tests, it told rightly whether a magnet has a net moment or is an antiferromagnet in 124 of 135, missed measured ordered moments by 0.4 μB on average, and gave an order to 9 of 22 that really have none. Its competing phases and elements may have used one too. Put on one zero, their energies agreed within 0.13 meV per atom in nine of ten, but about one magnetic run in fifty ended in another state."}, "notes": ["The moments are spins alone, and a site's is that within a sphere whose radius is about 0.4 of its atom's shortest bond. That holds only a third to three quarters of a 4d or 5d ion's spin.", "A label such as O1 counts that element's sites, in the structure's order.", "The values with spin–orbit coupling rest on a further run, with no atom moved and the spins started along c. All the others leave it out.", "With spin–orbit coupling a gap in r²SCAN is usually too narrow, so it needn't be nearer the real one than the gap without.", "The magnetic orders were compared without spin–orbit coupling, which is strong on Os, and can change which is lowest."], "caution": "Some of these results are doubtful; see the notes after them.", "values": {"magnetic_order": "antiferromagnetic", "kind_of_order_is_decided_in_this_method": true, "net_moment_μB_per_formula_unit": 0.0, "site_moments_μB": {"Os": [1.38, -1.38], "O1": [0.11, -0.11], "O2": [0.11, -0.11], "O3": [0.11, -0.11]}, "with_spin_orbit": {"sizes_of_spin_moments_μB": {"Os": 1.33}}, "without_it_on_the_same_k_points": {"sizes_of_spin_moments_μB": {"Os": 1.38}}, "list_of_orders": [{"order": "the ground state's order (spins opposed in 2/3 of the Os–Os pairs at 5.71 Å)", "energy_meV_per_magnetic_atom": -16.3}, {"order": "spins opposed in half of the Os–Os pairs at 5.71 Å", "energy_meV_per_magnetic_atom": -14.4}, {"order": "spins opposed in 1/3 of the Os–Os pairs at 5.71 Å", "energy_meV_per_magnetic_atom": -7.9}, {"order": "parallel spins", "energy_meV_per_magnetic_atom": 0}]}, "structure": {"cell": {"a": 5.701, "b": 5.718, "c": 9.858, "beta": 125.16}, "sites": [["Sr", "4e", 0.2566, 0.0318, 0.7502], ["In", "2a", 0, 0, 0], ["Os", "2d", 0.5, 0, 0.5], ["O", "4e", 0.1914, 0.0145, 0.2614], ["O", "4e", 0.263, 0.7049, 0.0361], ["O", "4e", 0.3348, 0.226, 0.0376]], "relaxed_in": "r²SCAN", "starting_structure": "a calculated one from the Materials Project"}, "measured": ["The measured magnetic order is antiferromagnetic, in a type I fcc pattern, by neutron diffraction, at low temperature (quoted by Thompson et al., Physical Review B, 2016).", "The measured ordered moment of its Os atoms is 1.77 μB, by neutron diffraction (quoted by Thompson et al., Physical Review B, 2016).", "A real order can be non-collinear, or repeat over a longer distance than any of the few arrangements that are calculated.", "An ordered moment that is measured by neutrons includes the orbital part, and in an antiferromagnet is lowered by zero-point fluctuations of the spins, while a calculated one is the spin within a sphere."], "ground_state": {"method": "r²SCAN", "program": "dft", "energy_above_hull_meV_per_atom": 0}, "notes_on_the_results": {"notes": ["By their coarse meshes of k-points, the list's energies can be several meV off.", "Learned potentials relaxed some other structures of this formula and put them higher, and DFT didn't calculate them, so one may still be lower.", "Spins are opposed in 2/3 of the Os–Os pairs at 5.71 Å and in none at 8.06 Å. The spins form alternating (1 1 −1) layers, 4.0 Å apart.", "This is the lowest state found from nine collinear starts. The list's distances and energies, per Os, are from rougher runs with fewer k-points, on the structure relaxed from parallel spins. With the full k-points, and relaxed only where that promised a gain, this state lies 16.1 meV per Os below parallel spins. Relaxing this order promised next to no gain, so its structure is the one to which the parallel start relaxed. The list leaves out the state without moments, which lies at +1058.", "The ground state's band edges weren't searched for again with spin–orbit coupling, so its gap with that may be too wide.", "Without a U, the gap in r²SCAN of a compound with moments on an open d shell can be several times too narrow."]}}